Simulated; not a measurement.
{"formula": "BaPtO3", "space_group": "C2/m", "property": "band gap under pressure", "method": {"name": "r²SCAN, from cells of slightly less and more volume with the shape and atoms relaxed, at 0 K", "program": "dft", "known_error": "In our tests of r²SCAN on nine mostly stiff crystals without moments, the gap's dE/d ln V was on average 1.0 eV from the measured one and its dE/dP 7 meV per GPa, though a soft crystal's error per GPa can be many times that."}, "notes": ["The slopes leave out spin–orbit coupling, which can change them.", "The remaining notes are on the crystal's structure and ground state.", "In our tests on compounds of Rh, Ir, Pd, Pt or Au with oxygen or a halogen, the gap in r²SCAN was typically 30 to 50% narrower than HSE06's, which may itself be too wide.", "With spin–orbit coupling a gap in r²SCAN is usually too narrow, so it needn't be nearer the real one than the gap without."], "caution": "Some of these results are doubtful; see the notes after them.", "values": {"gap_slope_with_pressure_meV_per_GPa": 8.4, "gap_slope_with_log_volume_eV": -0.66, "least_direct_gap_slope_with_log_volume_eV": -1.38, "hydrostatic_bulk_modulus_GPa": 77.9}, "structure": {"cell": {"a": 10.056, "b": 5.668, "c": 5.547, "beta": 103.01}, "sites": [["Ba", "4i", 0.3301, 0, 0.2693], ["Pt", "2a", 0, 0, 0], ["Pt", "2c", 0, 0, 0.5], ["O", "4i", 0.1521, 0, 0.8133], ["O", "8j", 0.0766, 0.227, 0.2836]], "relaxed_in": "r²SCAN", "starting_structure": "a calculated one from the Open Quantum Materials Database"}, "ground_state": {"method": "r²SCAN", "program": "dft", "energy_above_hull_meV_per_atom": 24, "band_gap_eV": 2.22, "band_gap_with_spin_orbit_eV": 2.08, "magnetic_order": "none"}, "notes_on_the_results": {"notes": ["With 2% less and more volume (steps of 0.02 in ln V), and the shape and atoms relaxed, the pressure changes by +1.64 and −1.47 GPa, which is a bulk modulus of 77.9 GPa. Each 1% of volume changes a by 0.53%, b by 0.37% and c by 0.19%, and the angles too.", "The r²SCAN gap changes by +13 meV when squeezed and by −13 meV when stretched, so dE/d ln V is −0.66 eV and dE/dP is 8.4 meV per GPa.", "The least direct gap changes by +27 meV when squeezed and by −28 meV when stretched, so its dE/d ln V is −1.38 eV and its dE/dP is 17.8 meV per GPa.", "A slope of under 1 eV in the volume is within the method's error, so even its sign is unsure.", "The remaining notes are on the crystal's structure and ground state.", "The crystal lies 24 meV per atom above another structure of this formula, one built by analogy with a form of BaMnO₃, in space group P6_3cm."]}, "run_times": {"this_property": ["r²SCAN relaxation in a fixed cell, 9 runs (10 atoms, 300 k-points): from 9 s (2 steps) to 31 s (4 steps) on 16 vCPUs, summing to 2.1 min.", "r²SCAN single point with band energies, 3 runs (10 atoms, 72 k-points, bands at 79 k-points): 25 s each on 4 vCPUs (Intel Xeon), summing to 75 s.", "Together these used 39 vCPU-minutes."]}}